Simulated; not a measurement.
{"formula": "Ni3Pt", "space_group": "C2/m", "property": "magnetic moments under pressure", "method": {"name": "r²SCAN, from cells of slightly less and more volume with the shape and atoms relaxed, at 0 K", "program": "dft", "known_error": "In our tests of r²SCAN on three strongly magnetic metals, the net moment's fall with pressure was within 12% of the measured one in two of them, but three times too small in YFe₂, and in 29 crystals whose d ln m/d ln V was 1 or more, another meta-GGA found no magnetic order in half, and typically differed by a factor of two in the rest."}, "notes": ["The values leave out spin–orbit coupling.", "The remaining notes are on the crystal's structure and ground state.", "r²SCAN can give a metal moments that are too large, or that the real one lacks, and can choose the wrong order."], "values": {"log_moment_slope_with_log_volume": 0.95, "hydrostatic_bulk_modulus_GPa": 209}, "structure": {"cell": {"a": 8.464, "b": 2.628, "c": 4.399, "beta": 100.93}, "sites": [["Ni", "2a", 0, 0, 0], ["Ni", "4i", 0.2524, 0, 0.7619], ["Pt", "2d", 0, 0.5, 0.5]], "relaxed_in": "r²SCAN", "starting_structure": "a calculated one from the Alexandria database"}, "ground_state": {"method": "r²SCAN", "program": "dft", "energy_above_hull_meV_per_atom": 24, "magnetic_order": "ferromagnetic"}, "notes_on_the_results": {"notes": ["With 2% less and more volume (steps of 0.02 in ln V), and the shape and atoms relaxed, in the same magnetic order, the pressure changes by +4.40 and −3.98 GPa, which is a bulk modulus of 209 GPa. Each 1% of volume changes a by 0.36%, b by 0.29% and c by 0.34%, and the angles too.", "The integral of the spin density's size, which is 0.80 μB per atom, changes by −1.90% when squeezed and by +1.89% when stretched, so d ln m/d ln V is 0.95. The net moment changes by −0.042 and +0.041 μB per formula unit.", "The remaining notes are on the crystal's structure and ground state.", "The crystal lies 24 meV per atom above another structure of this formula, one from the Materials Project in space group Pm-3m."]}, "run_times": {"this_property": ["r²SCAN relaxation in a fixed cell, 9 runs (4 atoms, 5,184 k-points, spin-polarised): from 33 s (1 step) to 76 s (3 steps) on 16 vCPUs (AMD EPYC), summing to 7.2 min."]}}